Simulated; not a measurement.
{"formula": "Ce6Mg23Ge", "space_group": "Fm-3m", "property": "orbital make-up of the electronic states", "method": {"name": "r²SCAN, with Löwdin's projections of the states", "program": "our DFT code", "known_error": "In our tests on 61 crystals, our DFT code and VASP agreed within 0.05 eV on a centre and 1 point on a share nine times in ten, but another choice of orbitals often changes a share by 10 to 60% of itself, and typically moves a centre by 0.1 eV, or by 0.3 for an early metal's d and 0.7 for a metal's p."}, "notes": ["Our DFT code projects the states on free atoms' orbitals, made orthogonal by Löwdin's method, and our own script averages over energy, so counts and shares are approximate.", "A shell's centre is the mean energy of the middle 80% of its filled states, over all its element's atoms, and its marks are the means around their 10% and 90% points. Its count includes its share of the bonds, so a formally empty shell has one too.", "Energies are from the Fermi level, and states are counted down to −12 eV, or −17 for Ce 5d, Ge 4s and Ge 4p. A shell may have gaps between its marks, so its centre is a mean and needn't be a level. Weight in a distant band can pull a mark far out, and the centre too.", "Densities of states are of both spins, and are converged to about 5%, except beside narrow peaks and in dips. Those at the Fermi level are averaged over about 0.1 eV, so beside a steep edge they take in its tail.", "The d shell of Ce is wide enough to take in part of the neighbours' states, so its weight in the filled states and at the Fermi level can be too high.", "These states are calculated without spin–orbit coupling, which would split Ce 4f.", "The remaining notes are on the crystal's structure and ground state.", "r²SCAN leaves the 4f electron of trivalent Ce at the Fermi level, which can make an insulator a metal. A partly filled 4f shell has several states in r²SCAN, and a calculation can end in one that is up to 0.1 eV per atom above the lowest.", "r²SCAN can give a metal moments that are too large, or that the real one lacks, and can choose the wrong order."], "caution": "Some of these results are doubtful; see the notes after them.", "values": {"filled_shells": {"Ce 5d": {"electrons_per_atom": 2.8, "centre_eV": -1.24, "lower_mark_eV": -3.4, "upper_mark_eV": -0.2}, "Ce 4f": {"electrons_per_atom": 1.1, "centre_eV": -0.48, "lower_mark_eV": -0.8, "upper_mark_eV": -0.3}, "Ge 4s": {"electrons_per_atom": 1.4, "centre_eV": -7.75, "lower_mark_eV": -7.8, "upper_mark_eV": -6.4}, "Ge 4p": {"electrons_per_atom": 3.0, "centre_eV": -1.52, "lower_mark_eV": -2.3, "upper_mark_eV": -0.7}}, "states_at_the_fermi_level_per_eV_per_atom": 0.69, "mean_states_per_eV_per_atom_in_ranges_from_the_fermi_level": {"−1.5 to 0 eV": 0.74, "−0.3 to 0 eV": 0.66, "0 to 0.3 eV": 0.63, "0 to 1.5 eV": 1.68}, "shares_at_the_fermi_level_percent": {"Ce 5d": 40, "Ce 4f": 11, "Ge 4p": 1, "the rest": 49}, "states_at_the_fermi_level_per_eV_per_atom_of_its_element": {"Ce 5d": 1.36, "Ce 4f": 0.38, "Ge 4s": 0.012, "Ge 4p": 0.13}}, "structure": {"cell": {"a": 14.582}, "sites": [["Ce", "24e", 0.2947, 0, 0], ["Mg", "4a", 0, 0, 0], ["Mg", "24d", 0, 0.25, 0.25], ["Mg", "32f", 0.1222, 0.1222, 0.1222], ["Mg", "32f", 0.3284, 0.3284, 0.3284], ["Ge", "4b", 0.5, 0.5, 0.5]], "relaxed_in": "r²SCAN", "starting_structure": "a measured one from the Crystallography Open Database"}, "ground_state": {"method": "r²SCAN", "program": "our DFT code", "energy_above_hull_meV_per_atom": 0, "magnetic_order": "ferrimagnetic", "kind_of_order_is_decided_in_this_method": false}, "notes_on_the_results": {"notes": ["Within 1.5 eV of the Fermi level the density of states, per eV and atom and averaged over about 0.1 eV, is highest (4.65) at +1.45 eV. Within 1.5 eV of the Fermi level it is lowest (0.51) at −1.40 eV.", "The rest of the states lies in shells that aren't named, such as most elements' outer s, or in no orbital, as between the atoms. At the Fermi level it is so large that the named shells are a poor description. Most metals' empty p shells aren't projected on, so their neighbours' counts and shares take in part of that weight.", "The remaining notes are on the crystal's structure and ground state.", "The magnetic order is undecided, since the lowest states are too close to rank with confidence."]}, "run_times": {"this_property": ["Our DFT code, r²SCAN single point with density of states (30 atoms, 5×5×5 k-mesh, 8×8×8 k-mesh for the density of states, spin-polarised): 3.3 min on 16 vCPUs (AMD EPYC)."]}}